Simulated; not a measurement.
{"formula": "NbCoIrGa", "space_group": "F-43m", "property": "magnetic ground state among collinear orders", "method": {"name": "r²SCAN", "program": "dft", "known_error": "On insulators without a U in our tests, it told rightly whether a magnet has a net moment or is an antiferromagnet in 124 of 135, missed measured ordered moments by 0.4 μB on average, and gave an order to 9 of 22 that really have none. Its competing phases and elements may have used any of our builds. Put on one zero, their energies agreed within 0.13 meV per atom in nine of ten, but about one magnetic run in fifty ended in another state."}, "notes": ["The moments are spins alone, and a site's is that within a sphere whose radius is about 0.4 of its atom's shortest bond.", "The values with spin–orbit coupling rest on a further run, with no atom moved and the spins started along c. All the others leave it out."], "caution": "Some of these results are doubtful; see the notes after them.", "structure": {"cell": {"a": 6.131}, "sites": [["Nb", "4a", 0, 0, 0], ["Co", "4c", 0.25, 0.25, 0.25], ["Ir", "4d", 0.75, 0.75, 0.75], ["Ga", "4b", 0.5, 0.5, 0.5]], "relaxed_in": "r²SCAN", "starting_structure": "a calculated one from the Open Quantum Materials Database"}, "values": {"magnetic_order": "ferromagnetic", "kind_of_order_is_decided_in_this_method": true, "net_moment_μB_per_formula_unit": 2.0, "magnetisation_T": 0.4, "site_moments_μB": {"Nb": 0.11, "Co": 1.74, "Ir": 0.19}, "with_spin_orbit": {"sizes_of_spin_moments_μB": {"Co": 1.74, "Ir": 0.19}, "net_spin_moment_μB_per_formula_unit": 1.99}, "without_it_on_the_same_k_points": {"sizes_of_spin_moments_μB": {"Co": 1.74, "Ir": 0.19}, "net_spin_moment_μB_per_formula_unit": 2.0}, "list_of_orders": [{"order": "parallel spins", "energy_meV_per_magnetic_atom": 0}, {"order": "spins opposed in 1/4 of the Co–Co pairs at 4.34 Å and half at 6.13 Å", "energy_meV_per_magnetic_atom": 20}, {"order": "spins opposed in half of the Co–Co pairs at 4.34 Å and all at 6.13 Å", "energy_meV_per_magnetic_atom": 35}, {"order": "spins opposed in 2/3 of the Co–Co pairs at 4.34 Å and 1/3 at 6.13 Å", "energy_meV_per_magnetic_atom": 40}]}, "ground_state": {"method": "r²SCAN", "program": "dft", "energy_above_hull_meV_per_atom": 0}, "notes_on_the_results": {"notes": ["By their coarse meshes of k-points, the list's energies can be several meV off.", "This is the lowest state found from six collinear starts. The list's distances and energies, per Co, are from rougher runs with fewer k-points, on the structure relaxed from parallel spins. With the two compared states relaxed and with the full k-points, the best other state of short period (spins opposed in half of the pairs at 4.34 Å and all at 6.13 Å) lies 35 meV per Co higher. An order that turns over less often, as with two layers up and two down, or unevenly, as with one spin in four, lies closer to parallel spins, at +20 meV per Co in the rougher runs, but isn't counted as the best other state. The list leaves out further states, from +41 up.", "Calculated moments can open a gap as narrow as this crystal's in one that is really a metal, as r²SCAN's do in TaSe₂, though a real gap may also be wider."]}}